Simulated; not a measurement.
{"formula": "Ra2Cu2NpSe5", "space_group": "C2/m", "property": "band gap", "method": {"name": "HSE06, without phonons or spin–orbit coupling", "program": "dft", "known_error": "We have no test on such magnets, and in our tests on four magnetic dioxides of actinides HSE06 missed the measured gap by 0.3 eV on average."}, "notes": ["Whether the gap is direct is judged in the zone of the magnetic cell, which is twice as large as the crystal's primitive cell and folds its bands.", "Spin–orbit coupling, which is left out, splits a partly filled f shell, and may change this gap markedly.", "The remaining notes are on the crystal's structure and ground state.", "Nearly all the compounds of Ra from which the hull is built are copies of like elements' compounds, so a missing competing phase is likelier than usual.", "A partly filled 5f shell has several states in r²SCAN, and a calculation can end in one that is up to 0.1 eV per atom above the lowest, with another gap and another ranking of the magnetic orders.", "The ground state's moments on neptunium are the spins alone, without the orbital moments that spin–orbit coupling brings. The real moments on neptunium, and their order, may be quite different, or they may vanish.", "r²SCAN puts the filled 5f levels of neptunium too high and the empty ones too low, so the real gap may be much wider than r²SCAN's.", "r²SCAN+rVV10 can choose the wrong magnetic order, or give one to a crystal that really has none."], "caution": "The crystal's structure or ground state is in some doubt; see the notes after the results.", "structure": {"cell": {"a": 14.372, "b": 4.259, "c": 9.731, "beta": 115.62}, "sites": [["Ra", "4i", 0.1775, 0, 0.7003], ["Cu", "4i", 0.4506, 0, 0.7097], ["Np", "2a", 0, 0, 0], ["Se", "2d", 0, 0.5, 0.5], ["Se", "4i", 0.1415, 0, 0.3083], ["Se", "4i", 0.3868, 0, 0.0608]], "relaxed_in": "r²SCAN+rVV10", "starting_structure": "a guess, made by putting other elements into another crystal's structure, with its cell estimated from like compounds, by learned potentials and a fit to DFT's volumes"}, "values": {"band_gap_eV": 1.15, "gap_type": "indirect", "least_direct_gap_eV": 1.47, "band_gap_with_spin_orbit_eV": null}, "ground_state": {"method": "r²SCAN+rVV10", "program": "dft", "energy_above_hull_meV_per_atom": 0, "band_gap_eV": 0.45, "band_gap_with_spin_orbit_eV": 0.41, "magnetic_order": "antiferromagnetic"}, "notes_on_the_results": {"notes": ["HSE06 with spin–orbit coupling isn't set up here for magnets. The change that the coupling makes in r²SCAN+rVV10 would leave a gap of 1.11 eV, but what it does to this partly filled shell there needn't hold in HSE06.", "The remaining notes are on the crystal's structure and ground state.", "The ground state's band edges weren't searched for again with spin–orbit coupling, so its gap with that may be too wide."]}, "run_times": {"this_property": ["HSE06 single point with band energies, 2 runs (20 atoms, 10 k-points, bands at 3 k-points, spin-polarised): 24 to 39 min each on 32 vCPUs (Intel Xeon).", "PBEsol+U single point, 2 runs (20 atoms, 5 k-points, spin-polarised): 37 s to 7.0 min each on 4 vCPUs (Intel Xeon).", "PBEsol+U search for the lowest filling of the orbitals (20 atoms, 5 k-points, spin-polarised, light settings): 4.0 min on 4 vCPUs (Intel Xeon).", "Together these used 34 vCPU-hours."]}}